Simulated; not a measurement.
{"series": "Reduction of M(V) with 5 × fluoride, at a net charge of −2, to M(IV), with a proton for each electron", "what_changes": "the element M", "about": "These values are gathered from the members' own records, and the series may have further members that aren't given here. A pair of members is compared in the methods that have both. The methods disagree on it if two put it in opposite orders, each by more than any stated margin, and it's otherwise too close to tell if one is within that margin. Signs are counted likewise. A percentage is null where the mean size is within the margin. Agreement between methods doesn't show that they're right.", "quantities": [{"quantity": "standard potential against the hydrogen electrode, in V, with 12 outer waters", "methods_and_checks": ["Single points in def2-TZVPD and SMD water, with any CCSD(T) in a local approximation (DLPNO) and near its basis limit, on B3LYP-D4's structures and vibrations of the lowest forms that a learned potential proposed, at 25 °C. Any CCSD(T) has ωB97M-V's outer waters. All methods share their arrangements, which scatter by about 6 kJ/mol a solute, so small differences between members may be chance. Against 76 potentials that were measured, or follow from measured constants, ωB97M-V's values with 12 outer waters were 0.20 V off on average (34% of their mean size), with a mean error of +0.12. The other methods' average misses were: PBE0-D3(BJ) 0.19, r²SCAN-D4 0.31, CCSD(T) 0.08 (on 12). Between like-charged cases that differ only in the ion or the ligand, the 104 changes were off by 35% of their measured mean size, and 96% of the 83 of 0.2 V or more had the right sign. Within one oxidation state, the 46 changes were off by 14% of their measured mean size, and 100% of the 35 of 0.2 V or more had the right sign. The check of ωB97M-V, whose marks were 0.3 V, 50% and 85%, was passed."], "members": [{"member": "V", "note": "[VOF₅]²⁻ + H⁺ + e⁻ ⇌ [VF₅(OH)]²⁻.", "ωB97M-V": 0.99, "PBE0-D3(BJ)": 0.85, "r²SCAN-D4": 0.3}, {"member": "Mo", "note": "[MoOF₅]²⁻ + H⁺ + e⁻ ⇌ [MoF₅(OH)]²⁻.", "ωB97M-V": -0.16, "PBE0-D3(BJ)": -0.21, "r²SCAN-D4": -0.52}], "agreement": {"margin": 0.05, "all methods": {"on_each_member's_sign": {"agree": 2, "disagree": 0}, "on_each_pair's_order": {"agree": 1, "disagree": 0}}, "PBE0-D3(BJ) against ωB97M-V": {"on_each_member's_sign": {"agree": 2, "disagree": 0}, "on_each_pair's_order": {"agree": 1, "disagree": 0}, "mean_difference": -0.095, "mean_absolute_difference_as_percent_of_the_mean_size": 16.5, "mean_absolute_difference_in_changes_between_members_as_percent_of_their_mean_size": 7.8}, "r²SCAN-D4 against ωB97M-V": {"on_each_member's_sign": {"agree": 2, "disagree": 0}, "on_each_pair's_order": {"agree": 1, "disagree": 0}, "mean_difference": -0.525, "mean_absolute_difference_as_percent_of_the_mean_size": 91.3, "mean_absolute_difference_in_changes_between_members_as_percent_of_their_mean_size": 28.7}}}, {"quantity": "standard potential against the hydrogen electrode, in V, with no outer waters", "methods_and_checks": ["Single points in def2-TZVPD and SMD water, with any CCSD(T) in a local approximation (DLPNO) and near its basis limit, on B3LYP-D4's structures and vibrations of the lowest forms that a learned potential proposed, at 25 °C. Each species' form was chosen by ωB97M-V, allowing for outer waters, and so needn't be its lowest without them, or in another method. Against 76 potentials that were measured, or follow from measured constants, ωB97M-V's values with no outer waters were 0.47 V off on average (83% of their mean size), with a mean error of +0.43. The other methods' average misses were: PBE0-D3(BJ) 0.36, r²SCAN-D4 0.27, LC-ωPBE-D3(BJ) 0.44, CCSD(T) 0.29 (on 12). Between like-charged cases that differ only in the ion or the ligand, the 104 changes were off by 29% of their measured mean size, and 99% of the 83 of 0.2 V or more had the right sign. Within one oxidation state, the 46 changes were off by 18% of their measured mean size, and 100% of the 35 of 0.2 V or more had the right sign. The check of ωB97M-V, whose marks were 0.3 V, 50% and 85%, was missed."], "members": [{"member": "V", "note": "[VOF₅]²⁻ + H⁺ + e⁻ ⇌ [VF₅(OH)]²⁻.", "ωB97M-V": 1.1, "PBE0-D3(BJ)": 0.96, "r²SCAN-D4": 0.35, "LC-ωPBE-D3(BJ)": 1.05}, {"member": "Mo", "note": "[MoOF₅]²⁻ + H⁺ + e⁻ ⇌ [MoF₅(OH)]²⁻.", "ωB97M-V": -0.22, "PBE0-D3(BJ)": -0.32, "r²SCAN-D4": -0.61, "LC-ωPBE-D3(BJ)": -0.15}], "agreement": {"margin": 0.05, "all methods": {"on_each_member's_sign": {"agree": 2, "disagree": 0}, "on_each_pair's_order": {"agree": 1, "disagree": 0}}, "PBE0-D3(BJ) against ωB97M-V": {"on_each_member's_sign": {"agree": 2, "disagree": 0}, "on_each_pair's_order": {"agree": 1, "disagree": 0}, "mean_difference": -0.12, "mean_absolute_difference_as_percent_of_the_mean_size": 18.2, "mean_absolute_difference_in_changes_between_members_as_percent_of_their_mean_size": 3.0}, "r²SCAN-D4 against ωB97M-V": {"on_each_member's_sign": {"agree": 2, "disagree": 0}, "on_each_pair's_order": {"agree": 1, "disagree": 0}, "mean_difference": -0.57, "mean_absolute_difference_as_percent_of_the_mean_size": 86.4, "mean_absolute_difference_in_changes_between_members_as_percent_of_their_mean_size": 27.3}, "LC-ωPBE-D3(BJ) against ωB97M-V": {"on_each_member's_sign": {"agree": 2, "disagree": 0}, "on_each_pair's_order": {"agree": 1, "disagree": 0}, "mean_difference": 0.01, "mean_absolute_difference_as_percent_of_the_mean_size": 9.1, "mean_absolute_difference_in_changes_between_members_as_percent_of_their_mean_size": 9.1}}}]}